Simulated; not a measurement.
{"material": "amorphous SiO₂/largely crystalline HfO₂ with an oxide layer of 50% Li and 50% Lu", "family": "dipole layers between amorphous silica and largely crystalline hafnia", "design": {"dopant": "Li", "codopant": "Lu", "share": 50}, "added_cations_1e14_per_cm2": {"Li": 3.63, "Lu": 3.63}, "method": "Learned potentials made this structure. NEP89 quenched the two films, and PET-MAD relaxed them, and then, with every mass set to 25 u, melted the middle of the stack at 5000 K, held it at 3200 K for 4.5 ps, cooled it to 1400 K in 9 ps and then to 100 K, and relaxed it. r²SCAN at 500 eV (PAW, Γ point, dipole correction) then relaxed it for up to 12 steps, towards 0.12 eV/Å. Atoms tagged 0 stayed where the potentials put them, and those tagged 2 moved as one body. The undoped stacks' and crystalline oxides' values were calculated beforehand in the DFT code, with the same PAW files. A threshold shift is the vacuum step of a blank, which is the same stack with a layer of HfO₂, less this stack's.", "check_against_measurements": "This method missed its check: for six elements, differences between mean shifts were 0.32 V off, where 0.25 was allowed and predicting no change gives 0.44. That supports a large change's direction, and not its size. The other quantities are unchecked. No measured shift was compared for Li. No measured shift was compared for Lu.", "limits": "There is no silicon channel, gate metal or fixed charge, and the layer was put at the interface by hand. The potentials have no explicit long-range electrostatics. PET-MAD's energies favour large dipoles more than r²SCAN's do, so it probably exaggerates differences between layers. The slab's free faces can set its gap. The melt's height is fixed by an assumed volume for each oxide, which the added thickness mostly repeats.", "note": "This is one small glass. Its step scatters from glass to glass by 0.6 to 1.2 V, depending on the layer, so only the mean of many is a prediction. A state's shares are as the DFT code divides it among the atoms, and another division would give other shares.", "zero_of_the_shifts": "The blank only adds HfO₂ to HfO₂, which should shift nothing, yet its vacuum step lies 0.26 ± 0.05 V from that of the stack with no layer, for an unknown cause. So the zero of these shifts is unsure by about that much, and those from the blank were mostly more negative than the measured ones.", "threshold_shift_of_all_cells_V": {"mean": -0.632, "standard_error": 0.084, "cells": 128, "mean_from_the_stack_with_no_layer": -0.367}, "r2SCAN": {"vacuum_step_hafnia_less_silica_eV": -1.072, "slab_gap_eV": 3.741, "highest_filled_state_shares": {"Si": 0.0, "O": 0.89, "Hf": 0.03, "Li": 0.0, "Lu": 0.08}, "lowest_empty_state_shares": {"Si": 0.0, "O": 0.51, "Hf": 0.47, "Li": 0.01, "Lu": 0.01}, "threshold_shift_V": 0.221, "largest_force_left_eV_per_angstrom": 0.102, "dopants": {"Li": {"effective_coordination_number": 3.19, "oxygen_bond_angstrom": 1.957, "share_of_its_oxygens_on_Si": 0.15, "share_of_its_oxygens_on_Hf": 0.85}, "Lu": {"effective_coordination_number": 4.54, "oxygen_bond_angstrom": 2.146, "share_of_its_oxygens_on_Si": 0.57, "share_of_its_oxygens_on_Hf": 0.5}}, "Si_O_Si_bridges": 42, "oxygens_on_one_Si": 12, "O_O_bonds": 0}, "structure_from_the_learned_potentials": {"cell_angstrom": [10.5, 10.5, 28.0], "elements": "Si O Si O O O O O O Si O O O O Si Si O Si O Si O O O O Si O Si Si O O Si O O Si Si Si O O O Si O Si O O O Si Si Si Si O O O O O O O O O O O Si Si O O Si O O Si O O O O O O O Hf Hf O O Hf O O O Hf O O Hf O Hf O O Hf O Hf O O Hf Hf O O Hf O O Hf O O O O Hf Hf Hf O O O O O Hf O Hf O O O O O O O O Hf Hf O O O Hf Hf Hf O O O O O O Hf Hf O O O O O O Li Lu Lu O O Li Li Lu Li O Lu", "tags": "0001010000110101000111100111100111110110010100100001100100011101111000111121211111212121212121111122121121212222111221222221121112212212122212221111111111111111", "positions_angstrom": [[9.522, 5.212, 6.288], [1.116, 10.161, 7.498], [8.882, 2.516, 6.281], [0.21, 0.296, 12.074], [2.77, 6.05, 5.455], [7.257, 1.245, 12.782], [8.828, 3.955, 5.504], [6.67, 3.954, 8.854], [2.35, 8.626, 5.573], [1.227, 9.735, 5.908], [0.678, 8.308, 13.194], [9.898, 5.18, 12.297], [7.623, 1.512, 6.014], [4.36, 8.13, 10.064], [9.323, 7.994, 6.227], [3.42, 4.348, 9.004], [2.025, 3.406, 5.193], [4.542, 7.228, 8.738], [2.175, 1.933, 7.244], [3.124, 0.502, 11.192], [8.689, 0.222, 10.512], [0.416, 1.35, 9.456], [2.907, 1.776, 12.179], [5.944, 7.46, 7.92], [6.15, 8.318, 6.54], [4.688, 0.08, 11.313], [9.015, 5.599, 11.048], [9.984, 7.794, 9.365], [2.802, 0.657, 9.559], [8.635, 5.38, 7.655], [1.447, 2.0, 5.786], [6.366, 9.665, 9.751], [6.653, 2.216, 10.626], [7.148, 7.312, 12.627], [6.964, 1.197, 14.37], [10.043, 1.043, 10.839], [1.71, 0.561, 5.065], [4.338, 3.078, 9.396], [5.957, 8.31, 12.074], [3.375, 7.465, 6.024], [9.518, 6.581, 5.445], [7.705, 2.482, 11.835], [7.717, 8.217, 6.12], [4.364, 5.71, 9.368], [3.365, 7.484, 7.649], [2.111, 4.739, 6.169], [1.397, 8.47, 11.706], [8.258, 4.146, 8.63], [6.875, 0.624, 7.18], [3.033, 4.495, 7.464], [9.944, 7.774, 7.734], [6.457, 6.359, 13.739], [9.323, 2.376, 11.493], [5.924, 9.937, 6.632], [8.842, 2.826, 7.879], [8.508, 8.341, 9.665], [4.935, 7.755, 5.568], [0.576, 4.932, 6.667], [10.242, 9.147, 5.539], [0.596, 8.62, 10.247], [7.921, 9.803, 9.49], [5.887, 2.646, 9.301], [5.98, 1.523, 8.172], [10.047, 6.348, 10.022], [5.343, 9.186, 10.88], [8.778, 4.292, 10.117], [7.628, 6.364, 11.361], [1.67, 0.915, 8.396], [10.326, 1.927, 5.909], [8.086, 10.448, 8.025], [2.313, 4.447, 10.145], [2.491, 9.621, 11.733], [3.544, 9.044, 15.342], [1.562, 6.44, 15.562], [1.398, 4.65, 22.93], [3.823, 2.877, 16.804], [8.403, 6.095, 21.4], [9.384, 1.424, 16.9], [8.418, 0.929, 19.35], [0.088, 7.982, 18.888], [2.069, 4.538, 12.908], [1.632, 8.938, 18.063], [6.646, 2.259, 20.924], [8.731, 3.401, 16.378], [1.392, 2.206, 22.867], [3.513, 0.91, 17.059], [3.147, 3.502, 22.506], [6.672, 0.595, 17.236], [6.648, 3.509, 22.51], [0.61, 6.195, 18.309], [4.901, 9.9, 22.927], [3.188, 10.319, 18.691], [10.145, 7.502, 20.909], [3.24, 3.147, 13.638], [7.936, 3.336, 18.358], [1.332, 0.885, 19.229], [10.129, 1.817, 18.718], [1.196, 4.816, 16.721], [6.651, 10.229, 21.113], [8.404, 9.907, 22.924], [6.764, 5.07, 18.329], [3.151, 4.973, 21.115], [7.401, 3.842, 12.631], [6.577, 1.774, 18.777], [10.148, 10.228, 21.103], [8.283, 5.961, 19.266], [3.146, 2.252, 20.919], [4.522, 9.047, 18.076], [4.901, 0.843, 21.404], [10.151, 8.756, 22.493], [1.399, 0.84, 21.392], [10.14, 2.256, 20.913], [2.771, 4.187, 17.821], [2.081, 6.992, 11.818], [6.821, 8.733, 16.195], [8.399, 2.214, 22.876], [4.901, 6.091, 21.403], [4.758, 3.491, 15.15], [3.152, 8.754, 22.497], [6.661, 7.507, 20.918], [3.155, 7.5, 20.914], [3.153, 10.225, 21.106], [4.895, 4.652, 22.935], [2.237, 3.26, 15.46], [5.183, 5.97, 19.206], [1.401, 7.459, 22.862], [10.157, 9.319, 15.63], [8.379, 9.885, 16.663], [6.326, 4.458, 14.179], [8.411, 7.463, 22.875], [6.65, 4.979, 21.121], [9.039, 8.776, 18.201], [8.399, 0.847, 21.398], [1.4, 6.086, 21.396], [5.136, 9.76, 16.204], [4.894, 2.209, 22.88], [5.365, 3.36, 18.144], [4.906, 7.46, 22.873], [8.4, 4.657, 22.931], [10.15, 4.973, 21.11], [4.83, 0.893, 19.377], [6.656, 8.757, 22.503], [10.146, 3.503, 22.502], [1.402, 9.9, 22.917], [7.203, 4.894, 16.332], [8.399, 8.128, 13.127], [4.689, 4.318, 12.818], [8.137, 0.2, 14.804], [10.448, 3.613, 17.912], [5.646, 7.912, 19.115], [9.578, 9.728, 13.574], [3.499, 5.568, 11.55], [5.487, 0.739, 14.765], [10.087, 4.503, 15.451], [0.768, 3.978, 11.34], [9.831, 4.966, 19.066], [0.727, 6.087, 13.571], [3.884, 4.546, 19.198], [7.4, 2.674, 14.994], [1.65, 8.536, 15.85]]}, "structure_after_r2SCAN": {"cell_angstrom": [10.5, 10.5, 28.0], "elements": "Si O Si O O O O O O Si O O O O Si Si O Si O Si O O O O Si O Si Si O O Si O O Si Si Si O O O Si O Si O O O Si Si Si Si O O O O O O O O O O O Si Si O O Si O O Si O O O O O O O Hf Hf O O Hf O O O Hf O O Hf O Hf O O Hf O Hf O O Hf Hf O O Hf O O Hf O O O O Hf Hf Hf O O O O O Hf O Hf O O O O O O O O Hf Hf O O O Hf Hf Hf O O O O O O Hf Hf O O O O O O Li Lu Lu O O Li Li Lu Li O Lu", "tags": "0001010000110101000111100111100111110110010100100001100100011101111000111121211111212121212121111122121121212222111221222221121112212212122212221111111111111111", "positions_angstrom": [[9.522, 5.212, 6.288], [1.116, 10.161, 7.498], [8.882, 2.516, 6.281], [0.304, 0.352, 12.009], [2.77, 6.05, 5.455], [7.348, 1.208, 12.736], [8.828, 3.955, 5.504], [6.67, 3.954, 8.854], [2.35, 8.626, 5.573], [1.227, 9.735, 5.908], [0.653, 8.254, 13.077], [9.932, 5.178, 12.282], [7.623, 1.512, 6.014], [4.345, 8.158, 10.03], [9.323, 7.994, 6.227], [3.433, 4.348, 9.001], [2.025, 3.406, 5.193], [4.542, 7.228, 8.738], [2.175, 1.933, 7.244], [3.14, 0.48, 11.187], [8.741, 0.243, 10.493], [0.423, 1.402, 9.408], [2.938, 1.767, 12.156], [5.944, 7.46, 7.92], [6.15, 8.318, 6.54], [4.709, 0.073, 11.303], [9.042, 5.596, 11.039], [10.022, 7.791, 9.356], [2.795, 0.632, 9.559], [8.635, 5.38, 7.655], [1.447, 2.0, 5.786], [6.413, 9.64, 9.796], [6.67, 2.211, 10.62], [7.152, 7.302, 12.601], [7.022, 1.142, 14.318], [10.085, 1.084, 10.801], [1.71, 0.561, 5.065], [4.345, 3.078, 9.4], [5.878, 8.205, 12.056], [3.375, 7.465, 6.024], [9.518, 6.581, 5.445], [7.748, 2.476, 11.808], [7.717, 8.217, 6.12], [4.395, 5.707, 9.347], [3.365, 7.484, 7.649], [2.111, 4.739, 6.169], [1.457, 8.425, 11.647], [8.258, 4.146, 8.63], [6.875, 0.624, 7.18], [3.033, 4.495, 7.464], [9.944, 7.774, 7.734], [6.553, 6.329, 13.747], [9.361, 2.401, 11.46], [5.924, 9.937, 6.632], [8.842, 2.826, 7.879], [8.563, 8.358, 9.685], [4.935, 7.755, 5.568], [0.576, 4.932, 6.667], [10.242, 9.147, 5.539], [0.68, 8.602, 10.183], [7.956, 9.809, 9.498], [5.894, 2.644, 9.303], [5.98, 1.523, 8.172], [10.074, 6.349, 10.019], [5.344, 9.166, 10.882], [8.793, 4.296, 10.107], [7.649, 6.354, 11.34], [1.67, 0.915, 8.396], [10.326, 1.927, 5.909], [8.086, 10.448, 8.025], [2.34, 4.473, 10.145], [2.534, 9.59, 11.74], [3.622, 8.919, 15.201], [1.609, 6.402, 15.542], [1.466, 4.498, 22.837], [3.882, 2.78, 16.746], [8.471, 5.943, 21.307], [9.449, 1.327, 16.82], [8.492, 0.77, 19.25], [0.162, 7.858, 18.824], [2.152, 4.544, 12.885], [1.699, 8.823, 18.001], [6.714, 2.107, 20.831], [8.83, 3.304, 16.314], [1.46, 2.055, 22.774], [3.556, 0.803, 16.967], [3.215, 3.35, 22.414], [6.738, 0.462, 17.147], [6.716, 3.357, 22.418], [0.716, 6.065, 18.3], [4.969, 9.749, 22.834], [3.255, 10.216, 18.597], [10.213, 7.35, 20.816], [3.304, 3.134, 13.603], [8.028, 3.196, 18.295], [1.386, 0.759, 19.14], [10.189, 1.711, 18.638], [1.275, 4.742, 16.669], [6.719, 10.077, 21.02], [8.472, 9.755, 22.832], [6.842, 4.926, 18.275], [3.219, 4.821, 21.022], [7.45, 3.824, 12.621], [6.65, 1.632, 18.685], [10.216, 10.076, 21.01], [8.368, 5.814, 19.188], [3.214, 2.1, 20.826], [4.553, 8.927, 17.946], [4.969, 0.692, 21.312], [10.219, 8.604, 22.4], [1.467, 0.689, 21.299], [10.208, 2.104, 20.82], [2.84, 4.093, 17.758], [2.154, 6.966, 11.776], [6.879, 8.626, 16.07], [8.467, 2.062, 22.783], [4.969, 5.94, 21.31], [4.824, 3.434, 15.12], [3.22, 8.602, 22.404], [6.729, 7.355, 20.825], [3.223, 7.349, 20.821], [3.221, 10.073, 21.013], [4.963, 4.501, 22.842], [2.301, 3.194, 15.405], [5.251, 5.834, 19.121], [1.469, 7.307, 22.769], [10.227, 9.271, 15.527], [8.438, 9.759, 16.578], [6.395, 4.423, 14.181], [8.479, 7.311, 22.782], [6.718, 4.828, 21.028], [9.119, 8.58, 18.062], [8.467, 0.696, 21.305], [1.468, 5.935, 21.303], [5.192, 9.65, 16.089], [4.962, 2.058, 22.787], [5.44, 3.22, 18.07], [4.974, 7.308, 22.78], [8.468, 4.506, 22.838], [10.218, 4.822, 21.018], [4.916, 0.739, 19.287], [6.724, 8.605, 22.41], [10.214, 3.351, 22.41], [1.47, 9.749, 22.824], [7.292, 4.808, 16.293], [8.357, 8.226, 13.019], [4.767, 4.301, 12.81], [8.19, 0.146, 14.757], [10.527, 3.505, 17.828], [5.646, 7.751, 18.985], [9.644, 9.749, 13.479], [3.606, 5.572, 11.542], [5.544, 0.669, 14.686], [10.173, 4.431, 15.392], [0.848, 4.011, 11.333], [9.922, 4.841, 19.006], [0.785, 6.066, 13.548], [3.939, 4.445, 19.122], [7.455, 2.609, 14.954], [1.725, 8.498, 15.813]]}, "run_times": ["melt and quench of 2 cells with the learned potential PET-MAD, 64 runs (160 atoms): 1,886 to 5,383 s each on 4 vCPUs (AMD EPYC, Intel Xeon).", "r²SCAN relaxation, 128 runs (160 atoms): 102 to 1,441 s each on 16 vCPUs (AMD EPYC, Intel Xeon).", "HSE06 single point, 4 runs (160 atoms): 375 to 519 s each on 16 vCPUs (AMD EPYC)."]}